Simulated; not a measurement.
{"formula": "Ba2LaF7", "space_group": "Cm", "property": "band gap", "method": {"name": "HSE06, without phonons or spin–orbit coupling, but for the values that name the coupling", "program": "dft"}, "notes": ["Coordinates of k are in the reciprocal axes of the conventional cell."], "values": {"band_gap_eV": 8.26, "gap_type": "direct", "valence_top_at": "Γ", "conduction_bottom_at": "Γ", "least_direct_gap_eV": 8.26, "band_gap_with_spin_orbit_eV": 8.17}, "structure": {"cell": {"a": 7.52, "b": 4.152, "c": 10.691, "beta": 90.97}, "sites": [["Ba", "2a", 0, 0, 0], ["Ba", "2a", 0.34, 0, 0.3476], ["La", "2a", 0.6452, 0, 0.6557], ["F", "2a", 0.0044, 0, 0.5274], ["F", "2a", 0.0087, 0, 0.2456], ["F", "2a", 0.3233, 0, 0.6397], ["F", "2a", 0.33, 0, 0.0853], ["F", "2a", 0.6679, 0, 0.8893], ["F", "2a", 0.6709, 0, 0.4306], ["F", "2a", 0.9963, 0, 0.7588]], "relaxed_in": "r²SCAN", "starting_structure": "a calculated one from the Alexandria database"}, "ground_state": {"method": "r²SCAN", "program": "dft", "energy_above_hull_meV_per_atom": 58, "band_gap_eV": 6.08, "magnetic_order": "none"}, "notes_on_the_results": {"notes": ["The valence bands are as high at a point near k = (0.02, 0.27, 0), to within 0.01 eV.", "The gap with spin–orbit coupling is HSE06's, less the 0.09 eV that the coupling takes from the gap in r²SCAN on this structure.", "The remaining notes are on the crystal's structure and ground state.", "The crystal's relaxation began in space group P1 with 10 atoms in the primitive cell, and ended within 0.03 Å of the higher symmetry of space group Cm.", "Another structure of this formula, one built by analogy with a form of Ba₂YF₇, in space group P2_1/c, lies 33 meV per atom below the crystal."], "on_the_method": {"known_error": "In our tests on 19 halides to which it gave over 6 eV, HSE06 was 2 eV narrower than the measured gap on average."}}, "run_times": {"this_property": ["HSE06 single point with band energies (10 atoms, 50 k-points, bands at 7 k-points): 22 s on 16 vCPUs (AMD EPYC).", "r²SCAN+SOC single point with band energies (10 atoms, 60 k-points, with a search for the band edges over many further k-points): 33 s on 16 vCPUs (AMD EPYC).", "Together these used 15 vCPU-minutes.", "Of these, the runs added for a study of the band edges with spin–orbit coupling (methods run: r²SCAN+SOC) used 8.8 vCPU-minutes.", "A calculation may also rest on runs that weren't added for it."]}}